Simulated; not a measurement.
{"formula": "BiGa2IrO8", "space_group": "Cmmm", "property": "relaxed structure and formation energy", "method": {"name": "r²SCAN", "program": "The DFT code, and the DFT code for spin–orbit coupling, in r²SCAN's locally collinear form", "known_error": "On oxides and halides in our tests, it missed measured formation enthalpies by 0.07 eV per atom and volumes by 1% on average. Its competing phases and elements may have used one too. Put on one zero, their energies agreed within 0.13 meV per atom in nine of ten, but about one magnetic run in fifty ended in another state."}, "notes": ["A learned potential took the relaxation's first steps, and DFT finished it. No distortion of lower symmetry was looked for, except any that an order of spins or orbitals brings, so the crystal may be unstable against one.", "The values with spin–orbit coupling rest on a further run, with no atom moved and the spins started along c. All the others leave it out. In our tests on four compounds of Pb, formation energies lay 0.12 eV per atom below measured enthalpies on average without the coupling, and 0.03 below with it.", "The hull is built from a list of measured and predicted phases of these elements, in the same method. Most of those were relaxed by a learned potential and then loosely by DFT, which in a few left the potential's cell as it was.", "In our tests the cohesive energies of 22 transition metals missed by 0.4 eV per atom on average, and a compound carries its elements' errors in proportion.", "Without spin–orbit coupling, which lowers free atoms of Tl, Pb, Bi and Po, the cohesive energy is too high.", "A label such as O1 counts that element's sites, in the structure's order.", "Our list of phases has no other structure of this formula, so none was compared.", "Its gap is called direct or indirect in the zone of the magnetic cell, which is twice as large as the crystal's primitive cell and folds its bands.", "The magnetic orders were compared without spin–orbit coupling, which is strong on Ir, and can change which is lowest.", "r²SCAN can choose the wrong magnetic order, or give one to a crystal that really has none."], "caution": "Some of these results are doubtful; see the notes after them.", "values": {"formation_energy_eV_per_atom": -1.358, "energy_above_hull_meV_per_atom": 35, "cohesive_energy_eV_per_atom": 4.51, "band_gap_eV": 0.55, "gap_is_direct": false, "least_direct_gap_eV": 0.59, "density_g_per_cm3": 8.34, "volume_Å3_per_atom": 11.09, "magnetic_order": "antiferromagnetic", "kind_of_order_is_decided_in_this_method": true, "net_moment_μB_per_formula_unit": 0.0, "formation_energy_with_spin_orbit_eV_per_atom": -1.328, "band_gap_with_spin_orbit_eV": 0.63, "dimensions_of_bonding": 3, "is_polar": false, "nearest_neighbours_Å": {"Ir–O": 1.94, "Ga–O": 1.98, "Bi–O": 2.07}, "neighbours": {"Bi": "6 O (2 at 2.07 and 4 at 2.13 Å) [BiO₆ octahedron, angles 75 to 105°]", "Ga": "6 O (2 at 1.98, 2 at 1.99 and 2 at 2.01 Å) [GaO₆ octahedron, angles 72 to 104°]", "Ir": "6 O (2 at 1.94 and 4 at 1.95 Å) [IrO₆ octahedron, angles 84 to 96°]", "O1": "2 Ga at 1.99 Å and 1 Bi at 2.07 Å", "O2": "1 Ir at 1.94 Å and 2 Ga at 2.01 Å", "O3": "1 Ir at 1.95 Å, 1 Ga at 1.98 Å and 1 Bi at 2.13 Å"}, "shortest_distances_of_other_pairs_Å": {"Ga–Ga": 3.07, "Bi–Ir": 3.14, "Ga–Ir": 3.58, "Bi–Ga": 3.61}, "lowest_mixture_of_other_formulas": [{"formula": "Bi3Ir3O11", "space_group": "Pn-3", "share_of_atoms": 0.472, "formation_energy_eV_per_atom": -1.102, "structure_is_from": "the Materials Project"}, {"formula": "Ga2O3", "space_group": "C2/m", "share_of_atoms": 0.417, "formation_energy_eV_per_atom": -2.087, "structure_is_from": "the Materials Project"}, {"formula": "O2", "space_group": "C2/m", "share_of_atoms": 0.111, "formation_energy_eV_per_atom": -0.028, "structure_is_from": "the Materials Project"}], "energy_above_that_mixture_meV_per_atom": 35}, "structure": {"cell": {"a": 6.463, "b": 6.55, "c": 6.286}, "sites": [["Bi", "2a", 0, 0, 0], ["Ga", "4l", 0, 0.5, 0.2556], ["Ir", "2d", 0, 0, 0.5], ["O", "4g", 0.3195, 0, 0], ["O", "4h", 0.2997, 0, 0.5], ["O", "8n", 0, 0.1985, 0.2683]], "relaxed_in": "r²SCAN", "before_relaxation": {"source": "a calculated one from the Alexandria database", "space_group": "Cmmm", "cell": {"a": 6.564, "b": 6.677, "c": 6.373}, "sites": [["Bi", "2a", 0, 0, 0], ["Ga", "4l", 0, 0.5, 0.2552], ["Ir", "2d", 0, 0, 0.5], ["O", "4g", 0.3221, 0, 0], ["O", "4h", 0.2996, 0, 0.5], ["O", "8n", 0, 0.1983, 0.2715]]}}, "notes_on_the_results": {"notes": ["Through its 6 O, Bi shares edges with 2 Ir, and corners with 8 Ga. Through its 6 O, Ga shares edges with 2 Ga, and corners with 4 Bi and 4 Ir. Through its 6 O, Ir shares edges with 2 Bi, and corners with 8 Ga.", "The formation energy is relative to rhombohedral Bi, α-Ga, fcc Ir and O₂ molecules.", "Spin–orbit coupling changes the gap by at most a third, and on average narrows the direct gaps by under a third of the least one, so the bands are taken not to be inverted by it.", "Without a U, the gap in r²SCAN of a compound with moments on an open d shell can be several times too narrow.", "The two runs' gaps are 0.63 eV with the coupling and 0.57 eV without it. The gap with the coupling is given as it stands, so its difference from the ground state's own gap includes the change of PAW data.", "With spin–orbit coupling, Ir's spin density can point many ways within each atom, and r²SCAN has no unique form for that. The run with it takes the locally collinear form, which follows the spin's direction at each point. The gap and Ir's spin can depend strongly on that choice, and on the code. The projected form, which is the DFT code's default and takes only the spin along one axis, tends to give narrower gaps, and the multicollinear form wider ones. None is known to be the most accurate. We haven't tested this form's energies or densities of states against another code."]}, "run_times": {"relaxation_and_ground_state": ["The learned potential PET-MAD, first guess at the structure, which DFT may not use (12 atoms): 11 s on 4 vCPUs (Intel Xeon).", "r²SCAN single point, 6 runs (12 atoms): from 9 s (192 k-points, spin-polarised, light settings) to 19 s (250 k-points, spin-polarised, light settings) on 4 vCPUs (AMD EPYC), summing to 81 s.", "r²SCAN single point, 7 runs (spin-polarised): from 10 s (24 atoms, 96 k-points, light settings) to 13 s (12 atoms, 640 k-points) on 16 vCPUs (AMD EPYC), summing to 82 s.", "r²SCAN relaxation, 2 runs (spin-polarised): 8 s (24 atoms, 75 k-points, 4 steps) and 14 s (12 atoms, 256 k-points, 6 steps) on 16 vCPUs (AMD EPYC).", "r²SCAN single point with band energies, 2 runs (24 atoms, 128 k-points, spin-polarised): 17 s (bands at 31 k-points) and 25 s (bands at 95 k-points) on 16 vCPUs (AMD EPYC).", "r²SCAN single point with band energies (24 atoms, 48 k-points, bands at 11 k-points, spin-polarised): 19 s on 16 vCPUs (Intel Xeon).", "r²SCAN+SOC single point with band energies (24 atoms, 48 k-points, bands at 11 k-points, with a search for the band edges over many further k-points): 2.2 min on 16 vCPUs (Intel Xeon).", "Together these used 86 vCPU-minutes."]}}